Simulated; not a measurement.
{"property": "formation energy and charge levels of a defect in a 2D semiconductor or insulator", "host": "monolayer SnS (puckered)", "formula": "SnS", "defect": "the atoms of NH on a site of S", "symbol": "NH_S", "series": ["Groups on a site of S, in monolayer SnS, with what is put in changing", "Monolayers with NH on the site of an anion, with the host changing"], "method": "Plane-wave PAW DFT in our DFT code, on a free-standing monolayer that repeats only in its plane, with no symmetry and no vibrations. r²SCAN+rVV10 made 87 rough relaxations in a cell of 48 sites at one k-point, from different sites, remade bonds, random moves and net spins, and from the lowest neutral shapes among 120 relaxations in a learned potential. The search had no starts from the learned potential PET-MAD. In 3,051 other cases its starts gave a neutral form over 0.1 eV (4% of a typical gap) below the other first starts' in 1.0%, and such a form of another defect in 2.4%. That test covered only neutral states. r²SCAN+rVV10 relaxed the lowest few at each charge in the main cell of 100 sites at Γ, and HSE06, which has no dispersion here, relaxed the lowest few of those, and each charge's shape at the next. r²SCAN+rVV10 also tried HSE06's lowest. rev-vdW-DF2 relaxed only r²SCAN+rVV10's lowest, or failing that HSE06's. Each of these three functionals has its own lattice, which is held. Forces were brought under 0.025 eV/Å. The charges from −2 to +2 were tried. The screened hybrid is a single point on HSE06's structure. It is r²SCAN with a share of exact exchange that follows the sheet's calculated screening, from 10% at short range to 100% at long range. Spin–orbit coupling is only in the values that name it, which are single points with any moment along the normal. Each listed charge's lowest state in the main cell was tested by our DFT code's search for lower electronic states. A charged cell is corrected to a lone defect by our own form of the dielectric-slab correction (after Komsa and others, Phys. Rev. X 4, 031044), with r²SCAN+rVV10's static polarisabilities and the far atoms' potentials.", "lab_check_and_known_error": "This kind missed its lab check for levels, sites and ionisation energies, and passed it for the type of doping. The levels were measured by tunnelling in Mo and W dichalcogenides on substrates, while these sheets are free, and are themselves uncertain by 0.1 to 0.35 eV. With spin–orbit shifts added, HSE06's one-electron levels missed 21 measured depths by 0.30 eV on average (14% of the gap, against a mark of 10%), mostly by being shallower, and ordered 87% of clearly different pairs rightly. Its charge transition levels missed 12 by 0.29 eV (15%), the screened hybrid's by 0.27 (14%), and both ordered only 55% rightly. HSE06 had the measured type of doping in 24 of 26 cases, and the site, shape or spin in 10 of 14, some of them measured on thicker crystals, and two hosts' ionisation energies missed by 3% on average. Before doubtful measurements were set aside those were 25 of 29, 10 of 15 and, for three hosts, 6%. No formation energy was checked against a measurement. In r²SCAN+rVV10, and mostly in Mo and W dichalcogenides, a cell about twice as large moved formation energies and levels by 0.02 eV on average (under 1% of the mean energy or gap), though a shallow carrier's can move by 0.2. In that functional VASP repeated 49 formation energies to 0.02 eV on average (0.7% of their mean size), and 99 levels to under 0.01 eV (0.3% of the gap). In 59 cases from across this kind, a search with three times the starts found an HSE06 state that was over 0.1 eV lower (4% of a typical gap) at 10 of 195 charges, by up to 0.85 eV, though at none in a Mo or W dichalcogenide.", "definitions": "A defect counts as named while its guests stay near their sites and no other atom leaves its own by most of a bond. Other defects of the same atoms, such as swaps, weren't searched in full. Charge transition levels are thermodynamic, between the lowest shapes and spins found at each charge, and include the weakly screened energy of charging a sheet in vacuum. Of the band gaps, only the screened hybrid's and G₀W₀'s have that energy too, so a level just beyond another method's edge (a negative depth) can be inside a free sheet's gap. The screened hybrid's depths can be a few tenths of an eV too large, as its gap is mostly wider than G₀W₀'s and lacks spin–orbit coupling. A substrate or a dielectric would narrow the gap, and make donors and acceptors shallower. A carrier spreads over the cell if its mean weight on the outer half of the atoms is over 60% of that on all. A charge that is only such a carrier isn't counted, and a method that doesn't hold a charge has no value for its levels. A defect that is positive at mid-gap acts as a donor, and one that is negative as an acceptor, while a neutral one may still be a deep trap. There two charges are given where a level lies within 0.1 eV, and a neutral defect's spread carrier counts as given up. The screening length is 2π times the in-plane polarisability. One-electron levels are Kohn–Sham eigenvalues above that method's valence band, aligned by the far atoms with no charge correction. They're among the ten bands on either side of the last filled one, less those that spread over the cell. Without spin or spin–orbit coupling each holds two electrons. HSE06's solid reservoirs have r²SCAN+rVV10's cells, which are scaled to its own minimum unless they hold layers, chains or molecules. In a limit that is rich in one of the host's elements, the monolayer sets the other's, and no further compound is considered. A method in which the monolayer is unstable against its elements has no such limits. Heights count from the bent sheet, and nearest atoms are in Å from the defect's middle, with z along the normal. Moments are Hirshfeld's. A small v is a vacancy.", "notes": ["NH_S(+2) bends or strains the whole cell, so its energy depends on the cell's size.", "NH_S(+2) fits the model of its charge poorly, so its correction is less sure.", "NH_S(-2) fits the model of its charge poorly, so its correction is less sure.", "In HSE06 and the screened hybrid the charge +2 is stable over less than 0.15 eV, which is within the method's error.", "In the screened hybrid the charge -2 is stable over less than 0.15 eV, which is within the method's error."], "host_values": {"lattice_constants_Å": {"HSE06": [3.965, 4.439], "r²SCAN+rVV10": [3.959, 4.353], "rev-vdW-DF2": [4.053, 4.243]}, "bonds_in_HSE06_Å": {"Sn–S": [2.57, 2.66]}, "band_gap_eV": {"HSE06": 2.23, "screened hybrid": 3.08, "r²SCAN+rVV10": 1.87, "rev-vdW-DF2": 1.51, "r²SCAN+rVV10 with spin–orbit coupling": 1.79, "G₀W₀ from r²SCAN, on HSE06's structure": 3.07}, "valence_band_from_the_vacuum_eV": {"HSE06": -5.21, "screened hybrid": -5.67, "r²SCAN+rVV10": -4.95, "rev-vdW-DF2": -4.79, "r²SCAN+rVV10 with spin–orbit coupling": -4.96}, "static_screening_length_in_r²SCAN+rVV10_Å": 79.6, "carriers_trapped_by_the_perfect_sheet": {"about": "In the same cells and methods, the sheet with no defect was searched for a pair of holes or of electrons that traps itself, from joined atoms and broken bonds, and in HSE06 for a single carrier, from a few distortions. A positive depth means that they are lower trapped than in the band, and a negative one that the state is metastable. No barrier to trapping was calculated, and none of this was checked against a measurement.", "states": [{"carriers": "an electron", "structure_in_HSE06": "Of the host's atoms, these have drawn together: S–Sn from 3.37 to 2.67 Å. Of the host's atoms, these have drawn apart: S–Sn from 2.66 to 3.12 Å, S–Sn from 2.66 to 3.15 Å and S–Sn from 2.66 to 3.26 Å. The sheet bends by 0.3 Å across the cell. The largest moment is 0.31 μB, on Sn.", "transition": "(0/-1)", "below_the_conduction_band_eV": {"HSE06": -0.44, "screened hybrid": -0.01}}, {"carriers": "two electrons", "structure_in_HSE06": "Of the host's atoms, these have drawn together: S–Sn from 3.37 to 2.61 Å, S–Sn from 3.37 to 2.69 Å, S–Sn from 3.37 to 2.75 Å and Sn–Sn from 4.16 to 3.01 Å. Of the host's atoms, these have drawn apart: S–Sn from 2.66 to 3.18 Å, S–Sn from 2.66 to 3.24 Å and S–Sn from 2.66 to 3.52 Å. The sheet bends by 0.4 Å across the cell.", "transition": "(0/-2)", "below_the_conduction_band_eV": {"HSE06": -0.16, "screened hybrid": 0.28, "r²SCAN+rVV10": -0.3}}, {"carriers": "a hole", "structure_in_HSE06": "No bond is made or broken. The sheet bends by 0.2 Å across the cell. The largest moment is 0.32 μB, on Sn.", "transition": "(+1/0)", "above_the_valence_band_eV": {"HSE06": -0.15, "screened hybrid": 0.23}}, {"carriers": "two holes", "structure_in_HSE06": "Of the host's atoms, these have drawn together: S–Sn from 3.37 to 2.60 Å (×2). Of the host's atoms, these have drawn apart: S–Sn from 2.66 to 3.47 Å (×2). The sheet bends by 0.5 Å across the cell.", "transition": "(+2/0)", "above_the_valence_band_eV": {"HSE06": -0.08, "screened hybrid": 0.26, "r²SCAN+rVV10": -0.36}}]}, "formation_energy_eV_per_formula_unit": {"HSE06": -0.82, "r²SCAN+rVV10": -0.77, "rev-vdW-DF2": -0.83}}, "formation_energy_when_neutral_eV": {"from N₂ gas, H₂ gas and α-S": {"HSE06": 1.05, "r²SCAN+rVV10": 0.83, "rev-vdW-DF2": 0.96}, "on the two limits": "They are lower bounds, since a guest's own compounds with the host's elements may form first, which can raise them by several eV.", "Sn-rich, with N from N₂ gas and H from H₂ gas": {"HSE06": 0.24, "r²SCAN+rVV10": 0.06, "rev-vdW-DF2": 0.13}, "S-rich, with N from N₂ gas and H from H₂ gas": {"HSE06": 1.05, "r²SCAN+rVV10": 0.83, "rev-vdW-DF2": 0.96}}, "charge_with_the_Fermi_level_at_mid_gap": {"HSE06": "0", "screened hybrid": "0", "r²SCAN+rVV10": "0", "rev-vdW-DF2": "0"}, "charges_stable_within_the_gap": {"HSE06": [2, 0], "screened hybrid": [2, 0, -2]}, "charge_transition_levels": [{"transition": "(+2/+1)", "from_the_vacuum_eV": {"HSE06": -5.12, "screened hybrid": -5.29, "r²SCAN+rVV10": -5.29, "r²SCAN+rVV10 with spin–orbit coupling": -5.3}, "above_the_valence_band_eV": {"HSE06": 0.09, "screened hybrid": 0.38, "r²SCAN+rVV10": -0.33, "r²SCAN+rVV10 with spin–orbit coupling": -0.34}, "below_the_conduction_band_eV": {"HSE06": 2.15, "screened hybrid": 2.7, "r²SCAN+rVV10": 2.2, "r²SCAN+rVV10 with spin–orbit coupling": 2.12}, "notes_on_the_results": {"caution": ["In HSE06 and the screened hybrid the perfect sheet's own level for trapped holes is deeper than this one or within 0.2 eV of it, so in this step the defect holds them little better, if at all. In HSE06 the charge +1 is never the lowest (negative U)."]}}, {"transition": "(+1/0)", "from_the_vacuum_eV": {"HSE06": -5.23, "screened hybrid": -5.31, "r²SCAN+rVV10": -5.15, "r²SCAN+rVV10 with spin–orbit coupling": -5.16}, "above_the_valence_band_eV": {"HSE06": -0.02, "screened hybrid": 0.36, "r²SCAN+rVV10": -0.19, "r²SCAN+rVV10 with spin–orbit coupling": -0.2}, "below_the_conduction_band_eV": {"HSE06": 2.25, "screened hybrid": 2.72, "r²SCAN+rVV10": 2.06, "r²SCAN+rVV10 with spin–orbit coupling": 1.98}, "notes_on_the_results": {"caution": ["In HSE06 and the screened hybrid the perfect sheet's own level for trapped holes is deeper than this one or within 0.2 eV of it, so in this step the defect holds them little better, if at all. In HSE06 the charge +1 is never the lowest (negative U)."]}}, {"transition": "(0/-1)", "caution": "Some of these results are doubtful; see the notes after them.", "from_the_vacuum_eV": {"HSE06": -2.87, "screened hybrid": -2.93, "r²SCAN+rVV10": -2.96, "r²SCAN+rVV10 with spin–orbit coupling": -2.98}, "above_the_valence_band_eV": {"HSE06": 2.34, "screened hybrid": 2.75, "r²SCAN+rVV10": 2.0, "r²SCAN+rVV10 with spin–orbit coupling": 1.98}, "below_the_conduction_band_eV": {"HSE06": -0.11, "screened hybrid": 0.34, "r²SCAN+rVV10": -0.13, "r²SCAN+rVV10 with spin–orbit coupling": -0.2}, "notes_on_the_results": {"caution": ["In HSE06 and the screened hybrid the perfect sheet's own level for trapped electrons is deeper than this one or within 0.2 eV of it, so in this step the defect holds them little better, if at all. In HSE06 the charge -1 is never the lowest (negative U)."]}}, {"transition": "(-1/-2)", "caution": "Some of these results are doubtful; see the notes after them.", "from_the_vacuum_eV": {"HSE06": -2.92, "screened hybrid": -2.97, "r²SCAN+rVV10": -2.89, "r²SCAN+rVV10 with spin–orbit coupling": -2.92}, "above_the_valence_band_eV": {"HSE06": 2.29, "screened hybrid": 2.7, "r²SCAN+rVV10": 2.06, "r²SCAN+rVV10 with spin–orbit coupling": 2.04}, "below_the_conduction_band_eV": {"HSE06": -0.05, "screened hybrid": 0.38, "r²SCAN+rVV10": -0.19, "r²SCAN+rVV10 with spin–orbit coupling": -0.26}, "notes_on_the_results": {"caution": ["In HSE06 and the screened hybrid the perfect sheet's own level for trapped electrons is deeper than this one or within 0.2 eV of it, so in this step the defect holds them little better, if at all. In HSE06 the charge -1 is never the lowest (negative U)."]}}, {"transition": "(+2/0)", "from_the_vacuum_eV": {"HSE06": -5.18, "screened hybrid": -5.3, "r²SCAN+rVV10": -5.22, "rev-vdW-DF2": -5.12, "r²SCAN+rVV10 with spin–orbit coupling": -5.23}, "above_the_valence_band_eV": {"HSE06": 0.04, "screened hybrid": 0.37, "r²SCAN+rVV10": -0.26, "rev-vdW-DF2": -0.32, "r²SCAN+rVV10 with spin–orbit coupling": -0.27}, "below_the_conduction_band_eV": {"HSE06": 2.2, "screened hybrid": 2.71, "r²SCAN+rVV10": 2.13, "rev-vdW-DF2": 1.83, "r²SCAN+rVV10 with spin–orbit coupling": 2.05}, "notes_on_the_results": {"caution": ["In HSE06 and the screened hybrid the perfect sheet's own level for trapped holes is deeper than this one or within 0.2 eV of it, so in this step the defect holds them little better, if at all."]}}, {"transition": "(0/-2)", "from_the_vacuum_eV": {"HSE06": -2.9, "screened hybrid": -2.95, "r²SCAN+rVV10": -2.93, "rev-vdW-DF2": -2.97, "r²SCAN+rVV10 with spin–orbit coupling": -2.95}, "above_the_valence_band_eV": {"HSE06": 2.31, "screened hybrid": 2.72, "r²SCAN+rVV10": 2.03, "rev-vdW-DF2": 1.82, "r²SCAN+rVV10 with spin–orbit coupling": 2.01}, "below_the_conduction_band_eV": {"HSE06": -0.08, "screened hybrid": 0.36, "r²SCAN+rVV10": -0.16, "rev-vdW-DF2": -0.31, "r²SCAN+rVV10 with spin–orbit coupling": -0.23}, "notes_on_the_results": {"caution": ["In HSE06 and the screened hybrid the perfect sheet's own level for trapped electrons is deeper than this one or within 0.2 eV of it, so in this step the defect holds them little better, if at all."]}}], "agreement_of_the_methods": "HSE06, r²SCAN+rVV10 and rev-vdW-DF2 agree on the sign of the formation energy from the elements, and span 0.22 eV, or 21% of the largest. HSE06, screened hybrid, r²SCAN+rVV10 and rev-vdW-DF2 agree on its charge at mid-gap. From the vacuum, the 3 functionals' (+2/+1) levels span 0.17 eV, or 8% of HSE06's gap. From the vacuum, the 3 functionals' (+1/0) levels span 0.16 eV, or 7% of HSE06's gap. From the vacuum, the 3 functionals' (0/-1) levels span 0.09 eV, or 4% of HSE06's gap. From the vacuum, the 3 functionals' (-1/-2) levels span 0.08 eV, or 4% of HSE06's gap. From the vacuum, the 4 functionals' (+2/0) levels span 0.18 eV, or 8% of HSE06's gap. From the vacuum, the 4 functionals' (0/-2) levels span 0.07 eV, or 3% of HSE06's gap.", "states": [{"charge": 2, "method": "HSE06", "net_spin_μB": 0, "structure": "One N lies 0.39 Å inwards and 0.92 Å sideways from a site of S, with 1 H at 1.02 Å and 3 Sn at 2.15, 2.24 and 2.26 Å. From it, that site's other neighbours are 1 Sn at 4.14 Å. One H lies 0.18 Å outwards and 0.74 Å sideways from a site of S, with 1 N at 1.02 Å. Of the host's atoms, these have drawn together: S–Sn from 3.37 to 2.66 Å and S–Sn from 3.37 to 2.71 Å. Of the host's atoms, these have drawn apart: S–Sn from 2.66 to 3.28 Å. The sheet bends by 0.5 Å across the cell.", "Bader_charges_e": ["N -1.43", "H +0.34"], "one_electron_levels_in_the_gap_eV": {"HSE06": ["1.80: empty, 48% on Sn, 43% on S, 6% on N"], "r²SCAN+rVV10 with spin–orbit coupling": ["1.24 (×2): empty"]}, "charge_correction_eV": 1.98, "nearest_atoms": ["N -0.40 0.08 0.27", "H 0.40 -0.08 0.88", "Sn -1.70 -1.63 0.19", "Sn -1.43 1.92 1.03", "Sn 0.33 0.26 -1.86", "Sn 2.32 -1.88 1.22", "S -3.45 0.33 0.60", "Sn 2.55 2.78 1.34", "S 2.34 -1.40 -1.29", "S -1.76 -1.51 -2.21", "S 0.08 -3.32 0.76", "S -1.62 2.85 -1.36", "S 2.23 2.85 -1.17"], "next_states_found": [{"higher_by_eV": {"HSE06": 0.05}, "net_spin_μB": 0, "structure": "One N lies 0.19 Å outwards and 0.56 Å sideways from a site of S, with 1 H at 1.02 Å and 3 Sn at 2.07 and 2.31 (×2) Å. One H lies 0.90 Å outwards and 0.19 Å sideways from a site of S, with 1 N at 1.02 Å. Around a taken site of S, Sn–Sn has closed from 4.16 to 3.48 Å (×2). Of the host's atoms, these have drawn together: S–Sn from 3.37 to 2.60 Å and S–Sn from 3.37 to 2.61 Å. Of the host's atoms, these have drawn apart: S–Sn from 2.66 to 3.40 Å (×2). The sheet bends by 0.3 Å across the cell."}]}, {"charge": 1, "method": "HSE06", "net_spin_μB": 1, "structure": "One N lies 0.11 Å inwards and 0.50 Å sideways from a site of S, with 1 H at 1.02 Å and 3 Sn at 2.12 and 2.29 (×2) Å. One H lies 0.57 Å outwards and 0.26 Å sideways from a site of S, with 1 N at 1.02 Å. Around a taken site of S, Sn–Sn has closed from 4.16 to 3.66 Å (×2).", "largest_moments_μB": ["Sn 0.36", "S 0.10", "S 0.10", "S 0.08", "S 0.08"], "Bader_charges_e": ["N -1.44", "H +0.34"], "one_electron_levels_in_the_gap_eV": {"HSE06": ["0.77: down, empty, 49% on Sn, 46% on S"], "r²SCAN+rVV10 with spin–orbit coupling": ["0.29: empty"]}, "charge_correction_eV": 0.51, "nearest_atoms": ["N 0.00 0.38 1.06", "H 0.00 -0.38 1.74", "Sn 0.00 -0.32 -0.94", "Sn 1.84 1.66 1.53", "Sn -1.84 1.66 1.53", "Sn -1.94 -2.85 1.51", "Sn 1.94 -2.85 1.51", "S 1.89 2.04 -1.03", "S -1.89 2.04 -1.03", "S 1.85 -2.10 -0.98", "S -1.85 -2.10 -0.98", "S 3.90 -0.07 1.16", "S -3.90 -0.07 1.16", "S 0.00 4.33 1.07"], "next_states_found": [{"higher_by_eV": {"HSE06": 0.2}, "net_spin_μB": 1, "structure": "One N lies 0.34 Å inwards and 0.85 Å sideways from a site of S, with 1 H at 1.02 Å and 3 Sn at 2.21, 2.23 and 2.26 Å. From it, that site's other neighbours are 1 Sn at 4.03 Å. One H lies 0.25 Å outwards and 0.55 Å sideways from a site of S, with 1 N at 1.02 Å. Of the host's atoms, these have drawn together: S–Sn from 3.37 to 2.70 Å. The sheet bends by 0.3 Å across the cell."}]}, {"charge": 0, "method": "HSE06", "net_spin_μB": 0, "structure": "One N lies 0.37 Å inwards and 0.39 Å sideways from a site of S, with 1 H at 1.02 Å and 3 Sn at 2.19 and 2.26 (×2) Å. One H lies 0.30 Å outwards and 0.37 Å sideways from a site of S, with 1 N at 1.02 Å.", "Bader_charges_e": ["N -1.46", "H +0.33"], "one_electron_levels_in_the_gap_eV": {"HSE06": [], "r²SCAN+rVV10 with spin–orbit coupling": []}, "nearest_atoms": ["N 0.00 0.38 0.62", "H 0.00 -0.38 1.30", "Sn 0.00 -0.35 -1.44", "Sn 1.77 1.65 1.25", "Sn -1.77 1.65 1.25", "Sn -1.95 -2.76 1.43", "Sn 1.96 -2.76 1.43", "S 1.97 2.25 -1.23", "S -1.97 2.26 -1.23", "S -1.91 -2.21 -1.06", "S 1.91 -2.21 -1.06", "S 3.89 -0.02 0.98", "S -3.89 -0.02 0.98"]}, {"charge": -1, "method": "HSE06", "net_spin_μB": 1, "structure": "One N lies 0.41 Å inwards and 0.47 Å sideways from a site of S, with 1 H at 1.03 Å and 3 Sn at 2.19 and 2.25 (×2) Å. One H lies 0.23 Å outwards and 0.32 Å sideways from a site of S, with 1 N at 1.03 Å. The sheet bends by 0.1 Å across the cell.", "largest_moments_μB": ["Sn 0.26", "Sn 0.26", "S 0.05", "S 0.05"], "Bader_charges_e": ["N -1.47", "H +0.32"], "one_electron_levels_in_the_gap_eV": {"HSE06": ["1.45: up, filled, 59% on Sn, 30% on S, 10% on H"], "r²SCAN+rVV10 with spin–orbit coupling": ["1.29: filled"]}, "charge_correction_eV": 0.51, "nearest_atoms": ["N 0.00 0.39 0.67", "H 0.00 -0.39 1.34", "Sn 0.00 -0.43 -1.36", "Sn 1.76 1.64 1.31", "Sn -1.76 1.64 1.31", "Sn 1.71 -2.78 1.62", "Sn -1.71 -2.78 1.62", "S 1.98 2.23 -1.19", "S -1.98 2.23 -1.19", "S 1.87 -2.28 -0.88", "S -1.87 -2.28 -0.88", "S 3.87 -0.06 1.10", "S -3.87 -0.06 1.10"], "next_states_found": [{"higher_by_eV": {"HSE06": 0.09}, "net_spin_μB": 1, "structure": "One N lies 0.34 Å inwards and 0.86 Å sideways from a site of S, with 1 H at 1.02 Å and 3 Sn at 2.16, 2.22 and 2.27 Å. From it, that site's other neighbours are 1 Sn at 3.70 Å. One H lies 0.20 Å outwards and 0.50 Å sideways from a site of S, with 1 N at 1.02 Å. Of the host's atoms, these have drawn apart: S–Sn from 2.66 to 3.23 Å. The sheet bends by 0.2 Å across the cell."}]}, {"charge": -2, "method": "HSE06", "net_spin_μB": 0, "structure": "One N lies 0.45 Å inwards and 0.53 Å sideways from a site of S, with 1 H at 1.03 Å and 3 Sn at 2.18 and 2.24 (×2) Å. One H lies 0.16 Å outwards and 0.25 Å sideways from a site of S, with 1 N at 1.03 Å. Of the host's atoms, these have drawn together: Sn–Sn from 3.96 to 3.04 Å. Of the host's atoms, these have drawn apart: S–Sn from 2.66 to 3.53 Å and S–Sn from 2.66 to 3.54 Å. The sheet bends by 0.4 Å across the cell.", "Bader_charges_e": ["N -1.47", "H +0.33"], "one_electron_levels_in_the_gap_eV": {"HSE06": ["1.19: filled, 70% on Sn, 21% on S, 8% on H"], "r²SCAN+rVV10 with spin–orbit coupling": ["1.05 (×2): filled"]}, "charge_correction_eV": 2.05, "nearest_atoms": ["N 0.00 0.39 0.79", "H 0.00 -0.39 1.47", "Sn 0.00 -0.54 -1.18", "Sn 1.76 1.65 1.40", "Sn -1.76 1.65 1.40", "Sn 1.52 -2.74 2.03", "Sn -1.52 -2.74 2.03", "S 1.83 -2.34 -0.51", "S -1.83 -2.34 -0.51", "S 1.98 2.17 -1.11", "S -1.98 2.17 -1.11", "S 3.87 -0.04 1.27", "S -3.87 -0.04 1.27"], "next_states_found": [{"higher_by_eV": {"HSE06": 0.14}, "net_spin_μB": 0, "structure": "One N lies 0.26 Å inwards and 0.83 Å sideways from a site of S, with 1 H at 1.02 Å and 3 Sn at 2.16, 2.23 and 2.25 Å. From it, that site's other neighbours are 1 Sn at 3.77 Å. One H lies 0.21 Å outwards and 0.75 Å sideways from a site of S, with 1 N at 1.02 Å. Of the host's atoms, these have drawn together: S–Sn from 3.37 to 2.70 Å and Sn–Sn from 3.96 to 3.00 Å. Of the host's atoms, these have drawn apart: S–Sn from 2.66 to 3.26 Å, S–Sn from 2.66 to 3.44 Å and S–Sn from 2.66 to 3.84 Å. The sheet bends by 0.4 Å across the cell."}]}], "lowest_neutral_shapes_of_the_search": [{"method": "r²SCAN+rVV10, roughly, in the small cell", "above_the_lowest_eV": 0.0, "net_spin_μB": 0, "structure": "One N lies 0.35 Å inwards and 0.37 Å sideways from a site of S, with 1 H at 1.03 Å and 3 Sn at 2.19 and 2.26 (×2) Å. One H lies 0.29 Å outwards and 0.41 Å sideways from a site of S, with 1 N at 1.03 Å."}, {"method": "r²SCAN+rVV10, roughly, in the small cell", "above_the_lowest_eV": 0.43, "net_spin_μB": 0, "structure": "One N lies 0.30 Å inwards and 0.66 Å sideways from a site of S, with 1 H at 1.02 Å and 3 Sn at 2.18, 2.22 and 2.33 Å. From it, that site's other neighbours are 1 Sn at 3.83 Å. One H lies 0.27 Å outwards and 0.39 Å sideways from a site of S, with 1 N at 1.02 Å. Of the host's atoms, these have drawn together: S–Sn from 3.31 to 2.72 Å. Of the host's atoms, these have drawn apart: S–Sn from 2.67 to 3.18 Å."}, {"method": "r²SCAN+rVV10, roughly, in the small cell", "above_the_lowest_eV": 0.74, "net_spin_μB": 0, "structure": "One N lies 0.65 Å inwards and 0.51 Å sideways from a site of S, with 1 H at 1.03 Å and 3 Sn at 2.23 and 2.26 (×2) Å. One H lies 1.26 Å inwards and 1.34 Å sideways from a site of S, with 1 N at 1.03 Å."}], "run_times": ["r²SCAN+rVV10 single point in our DFT code (48 atoms): 20 s on 4 vCPUs (AMD EPYC).", "r²SCAN+rVV10 rough relaxations of the search, up to eight in turn, in our DFT code, 17 runs (49 atoms): 74 to 1,471 s each on 4 vCPUs (AMD EPYC 9755).", "relaxations with a learned potential, and not DFT (49 atoms): 10 s on one shared H100.", "r²SCAN+rVV10 single point in our DFT code, 7 runs (100 to 101 atoms): 44 to 214 s each on 16 vCPUs (AMD EPYC, AMD EPYC 9755).", "r²SCAN+rVV10 relaxation in our DFT code, 10 runs (101 atoms): 203 to 574 s each on 16 vCPUs (AMD EPYC 9755).", "HSE06 single point in our DFT code (100 atoms): 16 s on one H200.", "HSE06 relaxation in our DFT code, 18 runs (101 atoms): 15 to 43 s each on one H100.", "HSE06 search for a lower electronic state in our DFT code, 7 runs (101 atoms): 40 to 50 s each on one H100.", "r²SCAN+rVV10 search for a lower electronic state in our DFT code, 6 runs (101 atoms): 300 to 556 s each on 16 vCPUs (AMD EPYC 9755).", "screened hybrid single point in our DFT code (100 atoms): 37 s on one H200.", "screened hybrid single point with a search for a lower electronic state in our DFT code, 5 runs (101 atoms): 53 to 137 s each on one H100.", "rev-vdW-DF2 single point in our DFT code (100 atoms): 46 s on 16 vCPUs (AMD EPYC).", "rev-vdW-DF2 relaxation with a search for a lower electronic state in our DFT code, 5 runs (101 atoms): 136 to 914 s each on 16 vCPUs (AMD EPYC 9755).", "r²SCAN+rVV10 spin–orbit single point in our DFT code (100 atoms): 11 s on one H200.", "r²SCAN+rVV10 spin–orbit single point with a search for a lower electronic state in our DFT code, 5 runs (101 atoms): 13 to 35 s each on one H100."]}